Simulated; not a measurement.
{"material": "amorphous Hf₆₄La₃₆ oxide", "nominal_atomic_percent": {"Hf": 22.7, "La": 12.77, "O": 64.54}, "how_its_cells_were_made": "The learned potential PET-MAD-S 1.6 cooled 6 melts of about 100 atoms (starting temperature 4300 to 4500 K) at 96 to 99 K/ps, with its pressure corrected to DFT's, to 45% of their starting temperature, and then to 300 K in a few ps. VASP, in r²SCAN+rVV10 without spin, then relaxed each glass's atoms and volume at 0 K. Springs kept the hot anions from pairing. So fast a quench leaves more disorder than a real glass has, and the composition may really crystallise or unmix.", "cell": "Number 2 of 6. One cell's values scatter about the glass's.", "atoms_in_the_cell": {"Hf": 22, "La": 12, "O": 62}, "structure": {"method": "A learned potential's quench, last relaxed in r²SCAN+rVV10 by our DFT code.", "cubic_cell_side_angstrom": 11.095, "positions_angstrom": {"Hf": [[4.84, 3.13, 4.25], [3.0, 2.18, 0.89], [1.08, 10.36, 3.92], [4.09, 9.85, 2.61], [9.49, 2.8, 4.38], [6.79, 0.66, 4.48], [2.04, 4.31, 3.37], [8.91, 4.91, 10.48], [7.15, 10.06, 8.04], [8.15, 5.41, 2.73], [6.88, 2.78, 1.51], [7.05, 8.1, 0.12], [9.17, 10.89, 1.83], [6.99, 5.68, 6.14], [9.78, 7.26, 8.47], [2.71, 7.54, 4.47], [1.45, 1.72, 5.87], [4.4, 7.63, 8.5], [4.96, 6.01, 2.52], [3.07, 2.04, 8.74], [10.88, 2.84, 1.58], [9.8, 10.47, 9.36]], "La": [[1.23, 9.19, 7.22], [4.43, 10.46, 6.33], [10.33, 2.62, 8.46], [1.63, 10.03, 10.9], [10.53, 6.2, 5.26], [5.6, 0.19, 10.9], [10.81, 7.73, 1.94], [6.73, 2.25, 7.48], [5.14, 4.71, 10.16], [1.62, 5.56, 10.57], [7.2, 8.56, 3.5], [3.56, 4.9, 6.82]], "O": [[8.53, 0.75, 8.5], [10.59, 9.85, 2.85], [7.19, 4.49, 0.41], [10.12, 3.25, 10.87], [3.0, 9.64, 4.58], [2.89, 3.38, 10.33], [1.45, 4.03, 1.43], [7.39, 9.75, 10.09], [9.58, 5.64, 1.28], [1.24, 7.61, 0.29], [6.0, 1.89, 3.09], [6.91, 10.85, 6.26], [8.93, 9.13, 7.92], [3.07, 9.1, 8.77], [8.16, 3.83, 8.81], [10.54, 5.53, 9.36], [3.2, 7.37, 6.38], [8.61, 4.67, 4.74], [8.69, 6.47, 6.92], [2.09, 9.55, 2.17], [5.28, 2.53, 0.3], [5.47, 7.37, 10.15], [6.77, 6.79, 1.83], [3.59, 3.16, 2.61], [2.75, 0.76, 7.13], [2.72, 3.34, 5.15], [7.96, 2.05, 5.36], [5.59, 6.04, 7.55], [0.09, 3.79, 3.61], [8.46, 8.92, 1.45], [5.64, 0.4, 8.52], [3.76, 5.42, 4.13], [0.54, 10.95, 5.81], [4.22, 7.8, 3.08], [8.37, 6.92, 10.08], [3.17, 0.76, 10.28], [5.8, 4.06, 5.81], [10.69, 2.62, 6.02], [1.8, 1.15, 3.99], [1.36, 6.22, 3.57], [5.72, 8.79, 7.5], [3.93, 0.45, 1.6], [0.24, 0.48, 8.86], [4.62, 3.18, 8.25], [5.48, 10.2, 4.06], [1.12, 1.46, 1.01], [10.31, 10.55, 0.18], [7.7, 1.04, 0.95], [3.29, 5.93, 8.96], [11.03, 8.82, 9.23], [8.11, 10.68, 3.54], [1.63, 3.07, 7.78], [0.21, 7.08, 7.19], [6.46, 6.61, 4.56], [0.84, 8.36, 4.8], [10.06, 1.42, 2.86], [9.14, 7.01, 3.58], [6.18, 4.38, 2.93], [5.07, 1.54, 5.47], [3.98, 5.55, 0.94], [5.61, 9.32, 1.27], [8.7, 3.42, 2.43]]}}, "density": {"method": "The volume that VASP's r²SCAN+rVV10 gave after the learned potential's quench.", "known_error": "It was 4% from the measured density (root mean square) in 45 oxide glasses and dense films.", "g_per_cm3": 8.01}, "thermal_conductivity": {"method": "Calculated by the harmonic theory of Allen and Feldman, in r²SCAN+rVV10 without spin, by our plane-wave PAW DFT code. That relaxed the cell's atoms again at its volume, to 0.003 eV/Å, and found its force constants by perturbation theory, at 500 eV and Γ. They were interpolated to 4×4×4 wavevectors, with the long-ranged forces of the Born charges. A mode's diffusivity sums its couplings to the others by the heat flux, and we gave that sum's delta function a Gaussian's standard deviation of 1 meV, which is four spacings of the lower half of the modes. The modes have Bose–Einstein statistics, and the structure is frozen at every temperature. Anharmonicity, the long free paths of sound waves, any electrons' heat and a film's interfaces are left out.", "known_error": "It usually reads low, and it failed its check on films. For about 55 bulk oxide glasses at room temperature, it gave a median 0.8 of the measured value, and 0.65 to 1.1 for eight in ten. About a quarter of those were measured as diffusivities, which we multiplied by our own heat capacities. For 19 oxide and nitride films the median was 0.8 too, but that range was 0.5 to 1.6, and it predicted the changes between one laboratory's films no better than assuming none. In–Zn and In–Ga–Zn oxides read 0.45 to 0.75, and no oxide of Hf or Zr could be checked. Other temperatures are nearly unchecked, and the cold values can be much lower still, as Si₃N₄'s was at 100 K.", "at_300_k_w_per_m_k": 0.753, "along_x_y_and_z_at_300_k_w_per_m_k": [0.734, 0.746, 0.777], "by_temperature_w_per_m_k": {"100 K": 0.403, "150 K": 0.539, "200 K": 0.637, "250 K": 0.705, "300 K": 0.753, "400 K": 0.81, "500 K": 0.842, "600 K": 0.861}}, "dielectric_response": {"method": "Perturbation theory in r²SCAN+rVV10 by our DFT code, on a shifted 2×2×2 mesh, with the ions' part from the harmonic modes at Γ. One soft mode can dominate that part in a cell.", "known_error": "These weren't themselves checked against measurements. In 356 oxide cells both constants were a median 2% above those of a method in VASP, whose static constant erred by about 25% against measured oxides. That one was 1.6 to 1.8 times too high for five of nine films with much La or Zr, and only 0.4 to 0.6 of the four highest measured constants, those of Nb₂O₅, SrTa₂O₆, LaLuO₃ and a bismuth borate.", "electronic_dielectric_constant": 4.2, "static_dielectric_constant": 23.1, "mean_born_charges_e": {"Hf": 4.88, "La": 4.19, "O": -2.54}}, "run_times": ["r²SCAN+rVV10 relaxation, perturbation theory with a field and Allen–Feldman sums in our DFT code (96 atoms): 759 s on 16 vCPUs (AMD EPYC)."]}